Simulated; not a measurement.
{"material": "amorphous Ti₀.₆Hf₀.₄O₂ on Si", "family": "amorphous insulators on silicon, germanium and other cubic channels", "design": {"channel": "Si", "host": "Ti", "guest": "Hf", "share": 0.4, "nitrogen": 0}, "what": "one periodic stack of amorphous Ti₀.₆Hf₀.₄O₂ and Si(001), with two interfaces", "formula": "Hf15Ti23O92Si88", "method": "A stack is periodic, with two abrupt interfaces on Si(001), and has no native oxide, interlayer, hydrogen or fixed charge. The insulator has just enough extra anions to take the electrons of the faces' cut bonds. The insulator was melted and quenched between the faces by the learned potential PET-MAD, with every mass set to 25 u, under restraints that keep the channel whole, its back bonds free of anions, the anions apart and the film unpolarised. Then r²SCAN relaxed it for up to about eight steps at one k-point, with the channel's inner planes held, and lined up the two sides by the potentials at their atoms. The insulator's edges are medians over 6 cells of the glass alone, which PET-MAD quenched and r²SCAN relaxed. They are from PBE0 with 1/ε∞ of exact exchange, in one snapshot of PET-MAD's zero-point and 300 K vibrations. The channel's edges are HSE06's at r²SCAN's lattice, with the valence edge raised as spin–orbit coupling raises r²SCAN's. The code is our DFT code, but for the channel's lattice and spin–orbit shift and the glass's ε∞, which are VASP's.", "check_against_measurements": {"summary": "This method failed its check, against internal photoemission from one group on 12 channels and photoemission from seven groups on silicon. Between channels, a change in the insulator's conduction edge over the channel's valence edge was 0.68 eV off (root mean square), where 0.5 was allowed and predicting no change gives 0.70. A change of insulator was 0.69 eV off for electrons, against 0.64, and 0.87 for holes, against 0.92. Without silica, both were about twice as far off as predicting no change. Against internal photoemission, the conduction edges of insulators other than silica lay 0.5 eV too low on silicon, on average, and 0.5 eV too high on germanium. Barriers for holes were 0.7 eV too high on average, and Al₂O₃'s and HfO₂'s on silicon 0.9 to 2.3 eV too high. Nine of the alloy channels weren't compared, SiGe among them. The channel's gap, which the barrier for electrons subtracts, is unchecked, as are the density, the permittivity and the bonds.", "properties": {}}, "caveats": ["The potential feels no long-range field, and it sets where the ions near the interface end up, and so the interface's dipole. Melting eight pairs again in r²SCAN moved their mean barriers by up to 0.7 eV, and the standard errors leave that out.", "A stack has a gap if r²SCAN gives it over 0.3 eV at its one k-point. The others are averaged in, and the mean is unsound if they are the majority.", "By our own rule, a cell is partly crystallised if its cations' strongest Bragg peak is over half a perfect crystal's. Glassy ones have 0.15 to 0.4 of it, and some lie between.", "The hybrid's gaps of these glasses can miss those of real films by about 2 eV either way. Silica's is 9.9 eV against a measured 8.9 (Afanas'ev and Stesmans, 2000)."], "against_photoemission": "This very pair wasn't compared. In the check's TiO₂ on Si, the barrier for holes is 1.13 eV above one group's measured value. This design may miss by another amount.", "this_stack": {"electron_barrier_ev": 0.249, "hole_barrier_ev": 3.55, "r2scan_gap_at_one_k_point_ev": 0.43}, "mean_of_all_stacks": {"electron_barrier_ev": 0.3, "hole_barrier_ev": 3.497, "percent_with_a_gap": 60.0}, "partly_crystallised": false, "strongest_bragg_peak_of_the_cations": 0.229, "mean_atom_of_the_channel_faces": {"bonds_to_insulator_anions": 2.0, "bonds_to_insulator_cations": 0.0, "bonds_along_the_face": 0.0, "share_with_under_four_bonds": 0.0}, "largest_force_left_ev_angstrom": 0.068, "quench_ps": 14.1, "structure_from_learned_potential": {"lattice_angstrom": [[10.88, 0.0, 0.0], [0.0, 10.88, 0.0], [0.0, 0.0, 29.775]], "sites_fractional": [["Si", 0.0279, 0.034, 0.4641], ["Si", 0.2223, 0.2559, 0.4579], ["Si", 0.0054, 0.5323, 0.4586], ["Si", 0.2293, 0.7192, 0.457], ["Si", 0.5261, 0.026, 0.4536], ["Si", 0.7307, 0.2361, 0.4564], ["Si", 0.5218, 0.5225, 0.4552], ["Si", 0.7141, 0.7443, 0.455], ["Si", 0.1124, 0.3866, 0.4111], ["Si", 0.37, 0.1355, 0.4156], ["Si", 0.1283, 0.8811, 0.4171], ["Si", 0.3722, 0.6204, 0.4101], ["Si", 0.6278, 0.3787, 0.4104], ["Si", 0.8767, 0.123, 0.4147], ["Si", 0.619, 0.8816, 0.406], ["Si", 0.8695, 0.6403, 0.4125], ["Si", 0.9965, 0.2501, 0.3666], ["Si", 0.2527, 0.0021, 0.3683], ["Si", 0.0026, 0.759, 0.3676], ["Si", 0.2475, 0.4979, 0.3648], ["Si", 0.4983, 0.2522, 0.3666], ["Si", 0.7552, 0.0023, 0.3652], ["Si", 0.4947, 0.7492, 0.3644], ["Si", 0.7544, 0.5043, 0.366], ["Si", 0.125, 0.125, 0.3197], ["Si", 0.375, 0.375, 0.3197], ["Si", 0.125, 0.625, 0.3197], ["Si", 0.375, 0.875, 0.3197], ["Si", 0.625, 0.125, 0.3197], ["Si", 0.875, 0.375, 0.3197], ["Si", 0.625, 0.625, 0.3197], ["Si", 0.875, 0.875, 0.3197], ["Si", 0.0, 0.0, 0.274], ["Si", 0.25, 0.25, 0.274], ["Si", 0.0, 0.5, 0.274], ["Si", 0.25, 0.75, 0.274], ["Si", 0.5, 0.0, 0.274], ["Si", 0.75, 0.25, 0.274], ["Si", 0.5, 0.5, 0.274], ["Si", 0.75, 0.75, 0.274], ["Si", 0.125, 0.375, 0.2284], ["Si", 0.375, 0.125, 0.2284], ["Si", 0.125, 0.875, 0.2284], ["Si", 0.375, 0.625, 0.2284], ["Si", 0.625, 0.375, 0.2284], ["Si", 0.875, 0.125, 0.2284], ["Si", 0.625, 0.875, 0.2284], ["Si", 0.875, 0.625, 0.2284], ["Si", 0.0, 0.25, 0.1827], ["Si", 0.25, 0.0, 0.1827], ["Si", 0.0, 0.75, 0.1827], ["Si", 0.25, 0.5, 0.1827], ["Si", 0.5, 0.25, 0.1827], ["Si", 0.75, 0.0, 0.1827], ["Si", 0.5, 0.75, 0.1827], ["Si", 0.75, 0.5, 0.1827], ["Si", 0.125, 0.125, 0.137], ["Si", 0.375, 0.375, 0.137], ["Si", 0.125, 0.625, 0.137], ["Si", 0.375, 0.875, 0.137], ["Si", 0.625, 0.125, 0.137], ["Si", 0.875, 0.375, 0.137], ["Si", 0.625, 0.625, 0.137], ["Si", 0.875, 0.875, 0.137], ["Si", 0.0026, 0.9968, 0.0908], ["Si", 0.255, 0.2454, 0.089], ["Si", 0.0019, 0.4974, 0.0916], ["Si", 0.2543, 0.7465, 0.0936], ["Si", 0.5035, 0.9974, 0.0895], ["Si", 0.7551, 0.2433, 0.092], ["Si", 0.5045, 0.4954, 0.0901], ["Si", 0.751, 0.7479, 0.0888], ["Si", 0.1261, 0.3718, 0.0452], ["Si", 0.3812, 0.12, 0.0413], ["Si", 0.1312, 0.8686, 0.0482], ["Si", 0.3789, 0.6262, 0.0471], ["Si", 0.6329, 0.3651, 0.046], ["Si", 0.8725, 0.1131, 0.0444], ["Si", 0.6277, 0.8723, 0.0411], ["Si", 0.8791, 0.6195, 0.0443], ["Si", 0.9804, 0.2587, 0.003], ["Si", 0.2711, 0.9669, 0.0002], ["Si", 0.0264, 0.7295, 0.0017], ["Si", 0.2301, 0.526, 0.004], ["Si", 0.5351, 0.2228, 0.9974], ["Si", 0.7373, 0.0097, 0.9919], ["Si", 0.4803, 0.7638, 0.9972], ["Si", 0.7766, 0.4688, 0.0005], ["O", 0.3892, 0.7794, 0.7436], ["O", 0.6349, 0.1175, 0.9816], ["Hf", 0.4383, 0.7927, 0.8122], ["O", 0.9314, 0.4009, 0.832], ["Hf", 0.1302, 0.0181, 0.5644], ["Hf", 0.6275, 0.6025, 0.9068], ["O", 0.0085, 0.9792, 0.8798], ["O", 0.7965, 0.9573, 0.9453], ["O", 0.3699, 0.188, 0.7488], ["O", 0.9311, 0.097, 0.7971], ["Ti", 0.627, 0.4647, 0.7325], ["Ti", 0.9053, 0.8646, 0.9085], ["O", 0.0248, 0.3634, 0.6635], ["Ti", 0.8876, 0.1389, 0.7435], ["Ti", 0.1212, 0.7227, 0.8253], ["O", 0.4996, 0.472, 0.8878], ["Ti", 0.7189, 0.765, 0.8277], ["O", 0.7178, 0.5198, 0.9551], ["O", 0.2674, 0.2346, 0.9301], ["Ti", 0.2215, 0.8443, 0.7379], ["O", 0.9283, 0.671, 0.632], ["O", 0.1199, 0.6238, 0.4722], ["Ti", 0.3776, 0.3887, 0.5442], ["O", 0.06, 0.8129, 0.6993], ["O", 0.2994, 0.4771, 0.9593], ["O", 0.6138, 0.8118, 0.7767], ["O", 0.7096, 0.3193, 0.588], ["O", 0.7026, 0.4088, 0.6823], ["O", 0.4977, 0.3045, 0.6407], ["Ti", 0.3597, 0.8856, 0.5321], ["Hf", 0.619, 0.4503, 0.6233], ["O", 0.2334, 0.0648, 0.8603], ["O", 0.678, 0.1699, 0.8222], ["O", 0.4955, 0.8521, 0.5773], ["O", 0.2905, 0.4181, 0.7787], ["O", 0.9776, 0.7985, 0.957], ["O", 0.2563, 0.9978, 0.513], ["Ti", 0.3217, 0.5674, 0.7476], ["Hf", 0.4353, 0.4229, 0.8268], ["O", 0.7511, 0.9247, 0.838], ["O", 0.2195, 0.1751, 0.5794], ["O", 0.8362, 0.3042, 0.7505], ["Hf", 0.2194, 0.2797, 0.7292], ["O", 0.1843, 0.6479, 0.6202], ["Ti", 0.3638, 0.3691, 0.9216], ["O", 0.0533, 0.8474, 0.7849], ["O", 0.7539, 0.5415, 0.578], ["O", 0.9398, 0.5741, 0.7174], ["O", 0.1286, 0.6264, 0.987], ["O", 0.7404, 0.8311, 0.5928], ["O", 0.4731, 0.466, 0.5021], ["O", 0.535, 0.7009, 0.9526], ["O", 0.7814, 0.2998, 0.5022], ["O", 0.0482, 0.903, 0.6147], ["O", 0.7933, 0.2823, 0.8908], ["Ti", 0.6447, 0.895, 0.5467], ["Ti", 0.1585, 0.1244, 0.9132], ["Hf", 0.3246, 0.5474, 0.6392], ["O", 0.422, 0.5992, 0.799], ["O", 0.4574, 0.5087, 0.5932], ["O", 0.1938, 0.0107, 0.9568], ["Ti", 0.351, 0.2189, 0.6209], ["O", 0.4754, 0.9887, 0.8132], ["Hf", 0.1233, 0.3724, 0.8254], ["O", 0.8791, 0.3625, 0.9826], ["O", 0.7679, 0.8035, 0.7014], ["O", 0.0027, 0.9943, 0.5159], ["O", 0.9797, 0.3429, 0.5725], ["O", 0.6008, 0.395, 0.7901], ["Hf", 0.9094, 0.7391, 0.738], ["O", 0.6201, 0.6312, 0.4678], ["O", 0.405, 0.7132, 0.6588], ["Ti", 0.094, 0.292, 0.612], ["O", 0.2408, 0.974, 0.7751], ["O", 0.2692, 0.4625, 0.6963], ["O", 0.6976, 0.605, 0.7423], ["O", 0.9317, 0.4936, 0.504], ["Hf", 0.0731, 0.0285, 0.6718], ["O", 0.2655, 0.3315, 0.5022], ["Ti", 0.0675, 0.7512, 0.639], ["O", 0.2322, 0.2021, 0.6656], ["Ti", 0.8426, 0.4033, 0.5454], ["O", 0.0307, 0.1291, 0.6182], ["O", 0.9624, 0.4961, 0.9101], ["O", 0.5029, 0.9425, 0.4991], ["O", 0.258, 0.3886, 0.6016], ["O", 0.0646, 0.2503, 0.8742], ["O", 0.009, 0.7382, 0.8705], ["Hf", 0.7582, 0.3416, 0.8276], ["O", 0.4265, 0.2392, 0.8364], ["O", 0.3746, 0.866, 0.9838], ["O", 0.8578, 0.698, 0.8008], ["O", 0.2483, 0.9332, 0.682], ["O", 0.6715, 0.0525, 0.5551], ["O", 0.7369, 0.8211, 0.5008], ["Ti", 0.7703, 0.6819, 0.6133], ["O", 0.0722, 0.3868, 0.7549], ["Ti", 0.9389, 0.3259, 0.9096], ["Ti", 0.9158, 0.5798, 0.8612], ["O", 0.2742, 0.411, 0.8658], ["O", 0.7407, 0.5195, 0.8543], ["O", 0.0541, 0.1598, 0.7207], ["O", 0.1126, 0.1582, 0.4694], ["O", 0.6437, 0.6354, 0.6497], ["O", 0.5603, 0.8992, 0.6798], ["O", 0.5643, 0.7284, 0.8564], ["O", 0.0178, 0.2077, 0.9528], ["O", 0.455, 0.2538, 0.5602], ["Ti", 0.6465, 0.0238, 0.8038], ["O", 0.177, 0.2023, 0.7957], ["O", 0.269, 0.8996, 0.5883], ["O", 0.7048, 0.0935, 0.6496], ["O", 0.306, 0.7501, 0.5028], ["O", 0.4909, 0.2979, 0.9538], ["O", 0.4839, 0.5465, 0.7133], ["Ti", 0.9499, 0.4099, 0.7158], ["O", 0.6254, 0.1326, 0.4674], ["O", 0.7152, 0.0539, 0.7448], ["O", 0.8996, 0.0073, 0.697], ["O", 0.4424, 0.0757, 0.6225], ["O", 0.2702, 0.7811, 0.8401], ["O", 0.7895, 0.7226, 0.889], ["Hf", 0.4017, 0.8899, 0.6378], ["Ti", 0.7193, 0.9749, 0.6896], ["Hf", 0.0892, 0.0221, 0.8191], ["O", 0.0826, 0.5606, 0.8276], ["Hf", 0.6088, 0.1683, 0.6004], ["O", 0.1905, 0.6709, 0.757], ["Ti", 0.3501, 0.1242, 0.805], ["Hf", 0.5732, 0.7266, 0.7096]]}, "structure_after_r2scan": {"lattice_angstrom": [[10.88, 0.0, 0.0], [0.0, 10.88, 0.0], [0.0, 0.0, 29.775]], "sites_fractional": [["Si", 0.0279, 0.0334, 0.4627], ["Si", 0.2218, 0.2535, 0.4571], ["Si", 0.0057, 0.5319, 0.4574], ["Si", 0.2267, 0.7191, 0.4561], ["Si", 0.526, 0.0259, 0.4521], ["Si", 0.7294, 0.2348, 0.4554], ["Si", 0.5207, 0.524, 0.455], ["Si", 0.7131, 0.7436, 0.4534], ["Si", 0.1127, 0.3856, 0.411], ["Si", 0.3686, 0.1344, 0.4153], ["Si", 0.1276, 0.8816, 0.4166], ["Si", 0.3705, 0.6206, 0.4102], ["Si", 0.6266, 0.3796, 0.4108], ["Si", 0.8761, 0.1226, 0.4146], ["Si", 0.6185, 0.8813, 0.4051], ["Si", 0.869, 0.6398, 0.4123], ["Si", 0.9966, 0.2494, 0.3663], ["Si", 0.2522, 0.0015, 0.3675], ["Si", 0.0025, 0.7581, 0.3671], ["Si", 0.2472, 0.4975, 0.3645], ["Si", 0.4982, 0.2518, 0.3665], ["Si", 0.7552, 0.0022, 0.3646], ["Si", 0.494, 0.7482, 0.364], ["Si", 0.7535, 0.5038, 0.3658], ["Si", 0.125, 0.125, 0.3197], ["Si", 0.375, 0.375, 0.3197], ["Si", 0.125, 0.625, 0.3197], ["Si", 0.375, 0.875, 0.3197], ["Si", 0.625, 0.125, 0.3197], ["Si", 0.875, 0.375, 0.3197], ["Si", 0.625, 0.625, 0.3197], ["Si", 0.875, 0.875, 0.3197], ["Si", 0.0, 0.0, 0.274], ["Si", 0.25, 0.25, 0.274], ["Si", 0.0, 0.5, 0.274], ["Si", 0.25, 0.75, 0.274], ["Si", 0.5, 0.0, 0.274], ["Si", 0.75, 0.25, 0.274], ["Si", 0.5, 0.5, 0.274], ["Si", 0.75, 0.75, 0.274], ["Si", 0.125, 0.375, 0.2284], ["Si", 0.375, 0.125, 0.2284], ["Si", 0.125, 0.875, 0.2284], ["Si", 0.375, 0.625, 0.2284], ["Si", 0.625, 0.375, 0.2284], ["Si", 0.875, 0.125, 0.2284], ["Si", 0.625, 0.875, 0.2284], ["Si", 0.875, 0.625, 0.2284], ["Si", 0.0, 0.25, 0.1827], ["Si", 0.25, 0.0, 0.1827], ["Si", 0.0, 0.75, 0.1827], ["Si", 0.25, 0.5, 0.1827], ["Si", 0.5, 0.25, 0.1827], ["Si", 0.75, 0.0, 0.1827], ["Si", 0.5, 0.75, 0.1827], ["Si", 0.75, 0.5, 0.1827], ["Si", 0.125, 0.125, 0.137], ["Si", 0.375, 0.375, 0.137], ["Si", 0.125, 0.625, 0.137], ["Si", 0.375, 0.875, 0.137], ["Si", 0.625, 0.125, 0.137], ["Si", 0.875, 0.375, 0.137], ["Si", 0.625, 0.625, 0.137], ["Si", 0.875, 0.875, 0.137], ["Si", 0.002, 0.9971, 0.0912], ["Si", 0.255, 0.2456, 0.0896], ["Si", 0.0009, 0.4981, 0.0918], ["Si", 0.2534, 0.7472, 0.0935], ["Si", 0.503, 0.9978, 0.0896], ["Si", 0.7537, 0.2443, 0.0922], ["Si", 0.504, 0.4959, 0.0904], ["Si", 0.7503, 0.7484, 0.0892], ["Si", 0.1262, 0.372, 0.0459], ["Si", 0.3796, 0.1209, 0.0414], ["Si", 0.1296, 0.8703, 0.048], ["Si", 0.3785, 0.6261, 0.0471], ["Si", 0.631, 0.3659, 0.0457], ["Si", 0.8707, 0.1127, 0.0449], ["Si", 0.6266, 0.8722, 0.0414], ["Si", 0.8771, 0.6202, 0.0443], ["Si", 0.9798, 0.2586, 0.0051], ["Si", 0.2704, 0.9676, 0.0005], ["Si", 0.0257, 0.7289, 0.0029], ["Si", 0.228, 0.5268, 0.0052], ["Si", 0.5336, 0.2228, 0.9979], ["Si", 0.7342, 0.011, 0.9931], ["Si", 0.4778, 0.7656, 0.9983], ["Si", 0.7752, 0.4693, 0.001], ["O", 0.3903, 0.7874, 0.7425], ["O", 0.6331, 0.1186, 0.9807], ["Hf", 0.4353, 0.792, 0.8118], ["O", 0.922, 0.4071, 0.8258], ["Hf", 0.1312, 0.0177, 0.5626], ["Hf", 0.6229, 0.6039, 0.9081], ["O", 0.0021, 0.977, 0.88], ["O", 0.7941, 0.956, 0.9464], ["O", 0.3629, 0.1852, 0.7498], ["O", 0.9264, 0.0968, 0.7968], ["Ti", 0.6111, 0.4594, 0.7317], ["Ti", 0.9003, 0.8618, 0.9099], ["O", 0.0227, 0.3589, 0.6642], ["Ti", 0.8862, 0.1361, 0.7419], ["Ti", 0.1164, 0.7224, 0.8261], ["O", 0.4942, 0.4733, 0.888], ["Ti", 0.7123, 0.7661, 0.8276], ["O", 0.716, 0.5182, 0.9548], ["O", 0.2628, 0.2346, 0.9296], ["Ti", 0.2281, 0.8462, 0.7354], ["O", 0.9287, 0.6708, 0.6319], ["O", 0.1182, 0.624, 0.4727], ["Ti", 0.3765, 0.3884, 0.5431], ["O", 0.0593, 0.8163, 0.6987], ["O", 0.2951, 0.477, 0.9598], ["O", 0.6085, 0.8079, 0.7769], ["O", 0.7105, 0.3173, 0.5885], ["O", 0.6937, 0.4068, 0.6829], ["O", 0.4939, 0.3066, 0.6411], ["Ti", 0.361, 0.8847, 0.5305], ["Hf", 0.6205, 0.4489, 0.6224], ["O", 0.2254, 0.0649, 0.86], ["O", 0.6738, 0.17, 0.8217], ["O", 0.4977, 0.8525, 0.5759], ["O", 0.2845, 0.4147, 0.7793], ["O", 0.9755, 0.7955, 0.9573], ["O", 0.2595, 0.0001, 0.5125], ["Ti", 0.3112, 0.5593, 0.7471], ["Hf", 0.4289, 0.4249, 0.8275], ["O", 0.7438, 0.9263, 0.8369], ["O", 0.2196, 0.1764, 0.5792], ["O", 0.836, 0.2982, 0.7461], ["Hf", 0.2129, 0.2752, 0.7292], ["O", 0.1896, 0.6468, 0.6248], ["Ti", 0.3608, 0.3703, 0.9224], ["O", 0.04, 0.8432, 0.7872], ["O", 0.7556, 0.5385, 0.5762], ["O", 0.9344, 0.5752, 0.7185], ["O", 0.1269, 0.6263, 0.9872], ["O", 0.74, 0.8288, 0.5918], ["O", 0.4731, 0.4679, 0.5027], ["O", 0.5328, 0.7025, 0.9533], ["O", 0.7815, 0.2944, 0.5023], ["O", 0.0519, 0.9007, 0.6134], ["O", 0.7903, 0.2843, 0.8912], ["Ti", 0.647, 0.8945, 0.5445], ["Ti", 0.1536, 0.1246, 0.9142], ["Hf", 0.3311, 0.5438, 0.6411], ["O", 0.418, 0.5976, 0.7965], ["O", 0.4601, 0.5102, 0.594], ["O", 0.1925, 0.0107, 0.9566], ["Ti", 0.3516, 0.2201, 0.621], ["O", 0.4701, 0.988, 0.8126], ["Hf", 0.1161, 0.3716, 0.8255], ["O", 0.8798, 0.3632, 0.9831], ["O", 0.7671, 0.8032, 0.7043], ["O", 0.0046, 0.9904, 0.5148], ["O", 0.9816, 0.3421, 0.5724], ["O", 0.5938, 0.3929, 0.7905], ["Hf", 0.911, 0.741, 0.7391], ["O", 0.6183, 0.6331, 0.4684], ["O", 0.4109, 0.7154, 0.6578], ["Ti", 0.0951, 0.2907, 0.6113], ["O", 0.2312, 0.9719, 0.7742], ["O", 0.2616, 0.4562, 0.6966], ["O", 0.6805, 0.5992, 0.7418], ["O", 0.9317, 0.4906, 0.5031], ["Hf", 0.0721, 0.0265, 0.6703], ["O", 0.2675, 0.3281, 0.5018], ["Ti", 0.0687, 0.7505, 0.6392], ["O", 0.2307, 0.2012, 0.6651], ["Ti", 0.8432, 0.4005, 0.5437], ["O", 0.0308, 0.1273, 0.6174], ["O", 0.9569, 0.4924, 0.9081], ["O", 0.5041, 0.9417, 0.498], ["O", 0.2588, 0.3897, 0.6023], ["O", 0.0544, 0.2548, 0.8752], ["O", 0.0029, 0.7337, 0.8708], ["Hf", 0.7529, 0.3432, 0.8285], ["O", 0.4208, 0.2394, 0.8368], ["O", 0.3738, 0.8679, 0.9836], ["O", 0.8473, 0.6931, 0.8003], ["O", 0.2509, 0.9327, 0.6803], ["O", 0.6761, 0.0516, 0.554], ["O", 0.7386, 0.821, 0.4996], ["Ti", 0.7724, 0.6791, 0.6108], ["O", 0.0688, 0.3853, 0.7544], ["Ti", 0.934, 0.324, 0.9134], ["Ti", 0.9091, 0.5773, 0.8593], ["O", 0.2686, 0.4119, 0.8657], ["O", 0.7346, 0.5181, 0.8553], ["O", 0.0561, 0.1513, 0.7213], ["O", 0.1117, 0.158, 0.4707], ["O", 0.6496, 0.6341, 0.6491], ["O", 0.5612, 0.8981, 0.6787], ["O", 0.5584, 0.7274, 0.8564], ["O", 0.0173, 0.2057, 0.9547], ["O", 0.457, 0.2549, 0.5601], ["Ti", 0.641, 0.0252, 0.8027], ["O", 0.1707, 0.2029, 0.7968], ["O", 0.2706, 0.8989, 0.5868], ["O", 0.6988, 0.0931, 0.649], ["O", 0.304, 0.7496, 0.5022], ["O", 0.4864, 0.2982, 0.9543], ["O", 0.4705, 0.5426, 0.7088], ["Ti", 0.9471, 0.4102, 0.7152], ["O", 0.6238, 0.1323, 0.4675], ["O", 0.713, 0.0518, 0.7441], ["O", 0.8973, 0.0087, 0.6943], ["O", 0.4435, 0.0765, 0.6212], ["O", 0.2663, 0.782, 0.8391], ["O", 0.783, 0.7231, 0.8891], ["Hf", 0.4046, 0.8903, 0.635], ["Ti", 0.718, 0.974, 0.6887], ["Hf", 0.0807, 0.0183, 0.8195], ["O", 0.079, 0.5604, 0.8258], ["Hf", 0.609, 0.1662, 0.5978], ["O", 0.1897, 0.673, 0.7546], ["Ti", 0.3431, 0.124, 0.8065], ["Hf", 0.5697, 0.725, 0.7074]]}, "definitions": "The barrier for holes is the channel's valence edge less the insulator's, and that for electrons is the insulator's conduction edge less the channel's. By our own rule, the glass's valence edge passes over one filled level for every 20 anions, which in oxides usually puts it 0.2 to 0.7 eV under the highest, and with nitrogen can put it further. Its conduction edge passes over up to as many empty levels that are spread over fewer than ten atoms.", "run_times": ["r²SCAN and HSE06 on the channel's crystal in our DFT code (8 atoms): 26 s on 16 vCPUs (Intel Xeon).", "melt, quench and vibrations of the glass with PET-MAD, 6 runs (105 atoms): 894 to 1,101 s each on 4 vCPUs (Intel Xeon).", "r²SCAN relaxation of the glass in our DFT code, 6 runs (105 atoms): 194 to 494 s each on 16 vCPUs (AMD EPYC).", "levels of the glass in our DFT code, once with HSE06 and twice with dielectric-dependent PBE0, 6 runs (105 atoms): 345 to 821 s each on 16 vCPUs (AMD EPYC, Intel Xeon).", "melt and quench of the insulator on the channel with PET-MAD, 10 runs (218 atoms): 534 to 1,273 s each on 16 vCPUs (AMD EPYC, Intel Xeon).", "r²SCAN relaxation of the stack in our DFT code, 10 runs (218 atoms): 146 to 523 s each on 16 vCPUs (AMD EPYC, Intel Xeon)."]}